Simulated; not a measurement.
{"formula": "NiMn2V3(PO4)6", "space_group": "R3", "property": "electric field gradients and quadrupole couplings", "method": {"name": "r²SCAN+U (U = 2.4 eV on Ni, 1.7 eV on Mn and 1 eV on V)", "program": "our DFT code", "known_error": "In our tests on 74 crystals, none a known magnet or with a U, 83 quadrupole couplings lay typically 10% from the measured ones, but small ones can be far off, and in four salts with nearly degenerate d orbitals Fe's Mössbauer splittings were mostly 1.6 to 3 times too large."}, "notes": ["The gradients are for atoms at rest. Vzz is the tensor's principal value of largest size. A coupling is the size of eQVzz/h, for the isotope's tabulated quadrupole moment Q (Stone, IAEA, INDC(NDS)-0833, 2021). A site's number counts its element's sites in the structure's order.", "The gradient at Ni is less sure than the known error says. In our repeats of gradients over 0.3 × 10²¹ V/m² that passed our other checks, our DFT code's and VASP's sizes differed by over a quarter at 17 of 48 sites of Ni and 12 of 44 of Ir, against 4% of all others.", "The gradients are those of the magnetic state, whose order, uneven filling of the orbitals or slight distortion can give a site a gradient or an asymmetry that the structure's symmetry forbids. Where it makes a site's atoms differ, the largest is given. An NQR line leaves out the hyperfine field of that order, which would split it.", "The remaining notes are on the crystal's structure and ground state.", "In our tests on oxides, the gap in r²SCAN with a U missed measured ones by 0.5 eV on average, and was about as often too wide as too narrow.", "r²SCAN+U can choose the wrong magnetic order, or give one to a crystal that really has none."], "caution": "The crystal's structure or ground state is in some doubt; see the notes after the results.", "values": {"sites": {"Ni": {"Vzz_1e21_V_per_m2": 0.54, "asymmetry": 0.0, "isotope": "61Ni", "quadrupole_coupling_size_MHz": 2.12, "highest_NQR_line_MHz": 1.06}, "Mn1": {"Vzz_1e21_V_per_m2": -3.13, "asymmetry": 0.0, "isotope": "55Mn", "quadrupole_coupling_size_MHz": 25.0, "highest_NQR_line_MHz": 7.49}, "Mn2": {"Vzz_1e21_V_per_m2": -4.36, "asymmetry": 0.0, "isotope": "55Mn", "quadrupole_coupling_size_MHz": 34.8, "highest_NQR_line_MHz": 10.4}, "V1": {"Vzz_1e21_V_per_m2": -10.6, "asymmetry": 0.0, "Vzz_axis": "along c", "isotope": "51V", "quadrupole_coupling_size_MHz": 13.3, "highest_NQR_line_MHz": 2.86}, "V2": {"Vzz_1e21_V_per_m2": -10.3, "asymmetry": 0.0, "Vzz_axis": "along c", "isotope": "51V", "quadrupole_coupling_size_MHz": 13.0, "highest_NQR_line_MHz": 2.78}, "V3": {"Vzz_1e21_V_per_m2": -10.7, "asymmetry": 0.0, "Vzz_axis": "along c", "isotope": "51V", "quadrupole_coupling_size_MHz": 13.4, "highest_NQR_line_MHz": 2.88}, "P1": {"Vzz_1e21_V_per_m2": -3.4, "asymmetry": 0.18}, "P2": {"Vzz_1e21_V_per_m2": -2.27, "asymmetry": 0.69}, "O1": {"Vzz_1e21_V_per_m2": 10.2, "asymmetry": 0.2, "isotope": "17O", "quadrupole_coupling_size_MHz": 6.29, "highest_NQR_line_MHz": 1.87}, "O2": {"Vzz_1e21_V_per_m2": 10.2, "asymmetry": 0.27, "isotope": "17O", "quadrupole_coupling_size_MHz": 6.29, "highest_NQR_line_MHz": 1.86}, "O3": {"Vzz_1e21_V_per_m2": 9.81, "asymmetry": 0.17, "isotope": "17O", "quadrupole_coupling_size_MHz": 6.08, "highest_NQR_line_MHz": 1.81}, "O4": {"Vzz_1e21_V_per_m2": 9.35, "asymmetry": 0.55, "isotope": "17O", "quadrupole_coupling_size_MHz": 5.79, "highest_NQR_line_MHz": 1.65}, "O5": {"Vzz_1e21_V_per_m2": 9.48, "asymmetry": 0.46, "isotope": "17O", "quadrupole_coupling_size_MHz": 5.87, "highest_NQR_line_MHz": 1.69}, "O6": {"Vzz_1e21_V_per_m2": 9.19, "asymmetry": 0.17, "isotope": "17O", "quadrupole_coupling_size_MHz": 5.69, "highest_NQR_line_MHz": 1.7}, "O7": {"Vzz_1e21_V_per_m2": 9.09, "asymmetry": 0.6, "isotope": "17O", "quadrupole_coupling_size_MHz": 5.63, "highest_NQR_line_MHz": 1.59}, "O8": {"Vzz_1e21_V_per_m2": 9.11, "asymmetry": 0.69, "isotope": "17O", "quadrupole_coupling_size_MHz": 5.64, "highest_NQR_line_MHz": 1.57}}}, "structure": {"cell": {"a": 8.523, "c": 20.714}, "sites": [["Ni", "3a", 0, 0, 0.0017], ["Mn", "3a", 0, 0, 0.1404], ["Mn", "3a", 0, 0, 0.6419], ["V", "3a", 0, 0, 0.2862], ["V", "3a", 0, 0, 0.4979], ["V", "3a", 0, 0, 0.7888], ["P", "9b", 0.0005, 0.2924, 0.8948], ["P", "9b", 0.0034, 0.7113, 0.3934], ["O", "9b", 0.0057, 0.8121, 0.3314], ["O", "9b", 0.0042, 0.1918, 0.8328], ["O", "9b", 0.0229, 0.8257, 0.4531], ["O", "9b", 0.0044, 0.1766, 0.5601], ["O", "9b", 0.0321, 0.8347, 0.0688], ["O", "9b", 0.1388, 0.4573, 0.6224], ["O", "9b", 0.1749, 0.4813, 0.889], ["O", "9b", 0.1722, 0.6884, 0.3887]], "relaxed_in": "r²SCAN+U (U = 2.4 eV on Ni, 1.7 eV on Mn and 1 eV on V)", "starting_structure": "a calculated one from the Materials Project"}, "ground_state": {"method": "r²SCAN+U", "program": "our DFT code", "energy_above_hull_meV_per_atom": 22, "magnetic_order": "ferrimagnetic"}, "notes_on_the_results": {"notes": ["By Löwdin's projections, V1's d orbitals hold 3.06 electrons, and dxy + dx²−y² − (dxz + dyz)/2 − dz² is −0.61, with z along the axis of Vzz; V2's d orbitals hold 3.08 electrons, and dxy + dx²−y² − (dxz + dyz)/2 − dz² is −0.62, with z along the axis of Vzz; V3's d orbitals hold 3.06 electrons, and dxy + dx²−y² − (dxz + dyz)/2 − dz² is −0.62, with z along the axis of Vzz. These counts move charge from anions to cations, so they compare only between sites with like neighbours, and to about 0.03 electron. A positive imbalance makes Vzz more positive, but uneven p orbitals, which aren't counted, often outweigh it.", "The remaining notes are on the crystal's structure and ground state.", "The electrons with a U may settle in several states, and this is the lowest that a search found in this cell."]}, "run_times": {"this_property": ["Our DFT code, r²SCAN+U single point with electric field gradients (36 atoms, 128 k-points, spin-polarised): 1.8 min on 16 vCPUs (AMD EPYC).", "Our DFT code, r²SCAN+U single point (36 atoms, 128 k-points, spin-polarised): 1.9 min on 16 vCPUs (AMD EPYC).", "Together these used 59 vCPU-minutes."]}}